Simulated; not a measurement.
{"formula": "Cd2SeS", "space_group": "P3m1", "property": "point defect", "of": {"defect": "interstitial H"}, "method": {"name": "DD-RSH-CAM supercell at one k-point, with the atoms held where r²SCAN+rVV10 left them after a search in PBEsol, and corrected for its size", "program": "VASP 6.6.1, with our DFT code for the band gap and the permittivities, and pydefect 0.10.1 for the correction", "known_error": "Hydrogen's levels were 0.13 eV from measured ones on average in eight semiconductors."}, "notes": ["Charges from +1 to −1 were calculated, in a supercell of 48 atoms whose images lie 10.9 Å apart. There, at one mean-value k-point, away from Γ, VASP relaxed eleven defect structures with PBEsol, and then, with r²SCAN+rVV10, the best at each charge that the defect held. A relaxation stops, often at its first step in the second functional, once it is predicted to gain under 4 meV more in the first or 8 meV in the second, and that gain is counted. One that runs out of steps may have up to 50 meV left. The size correction (after Kumagai and Oba) uses a static permittivity of 9.1 to 9.6 by axis.", "Only its likeliest places were calculated, so a lower one may have been missed. Only the nearest neighbours are listed, so longer bonds may be left out.", "A shallow level's depth isn't the hybrid's own, since the model takes its mass and permittivity from the study in r²SCAN.", "The remaining notes are on the crystal's structure and ground state.", "The gap in r²SCAN+rVV10 is typically 20 to 30% too narrow, by our tests."], "structure": {"cell": {"a": 4.227, "c": 6.896}, "sites": [["Cd", "1a", 0, 0, 0], ["Cd", "1b", "1/3", "2/3", 0.4787], ["Se", "1a", 0, 0, 0.6162], ["S", "1b", "1/3", "2/3", 0.111]], "relaxed_in": "r²SCAN+rVV10", "starting_structure": "a calculated one from the Materials Project"}, "values": {"host_band_gap_eV": 2.26, "stable_charges": [1, 0], "transition_levels": [{"charges": "+1/0", "above_valence_band_eV": 2.23, "below_conduction_band_eV": 0.02, "kind": "shallow donor"}]}, "ground_state": {"method": "r²SCAN+rVV10", "program": "our DFT code", "energy_above_hull_meV_per_atom": 7, "magnetic_order": "none"}, "notes_on_the_results": {"notes": ["VASP then ran DD-RSH-CAM on three of the defect's structures and on the perfect cell, with the atoms held. Those are the states that were stable in r²SCAN or might become so, and the hybrid hasn't tested any other charge. The valence-band top is the perfect cell's highest level, moved by r²SCAN's step from its k-point to the true top, and the gap of 2.3 eV is DD-RSH-CAM's by our DFT code. DD-RSH-CAM's share of exact exchange falls from 100% at short range to 17% at long range, which is the inverse of the crystal's electronic permittivity, and is half way between at 0.4 Å.", "As the Fermi level rises through the gap, the defect's charge goes from +1 to 0. (+1/0) is shallow: no deeper state of its electron was found, and a hydrogen-like model with a calculated band mass of 0.14 free-electron masses binds it by roughly 0.022 eV. No negative state was found to be stable in the gap (though −1 misses by under 0.01 eV).", "Counting from the valence-band top, the study from r²SCAN+rVV10's energies, in HSE06's gap of 1.7 eV, has (+1/−1) at 1.68 eV. That puts (+1/−1) 0.05 eV below HSE06's conduction-band bottom.", "At a charge of +1, it has 1 S at 1.35 Å, and one Cd atom has moved 1.0 Å away from it."]}, "run_times": {"this_property": ["Our DFT code, r²SCAN DFPT permittivity and Born charges with their ground state (4 atoms, 243 k-points, further k-points of its own for the field's response): 76 s on 4 vCPUs (AMD EPYC).", "Our DFT code, RPA@r²SCAN dielectric matrix at one q-point with its ground state (4 atoms, 9 k-points, 958 empty bands, 150 eV screening cutoff): 16 s on 16 vCPUs (AMD EPYC).", "Our DFT code, DD-RSH-CAM single point (4 atoms, 196 k-points): 30 s on 16 vCPUs (AMD EPYC).", "Our DFT code, r²SCAN single point, 2 runs (4 atoms): 7 s (144 k-points) and 11 s (450 k-points) on 4 vCPUs (AMD EPYC).", "Our DFT code, r²SCAN single point with band energies, 3 runs (4 atoms): from 7 s (144 k-points, bands at 3 k-points) to 11 s (240 k-points, bands at 4 k-points) on 4 vCPUs (AMD EPYC), summing to 28 s.", "Our DFT code, HSE06 single point (4 atoms, 196 k-points): 14 s on 16 vCPUs (AMD EPYC).", "Our DFT code, r²SCAN DFPT Γ-point phonons, permittivity and Born charges with their ground state (4 atoms, 243 k-points, further k-points of its own for the field's response): 39 s on 16 vCPUs (AMD EPYC).", "pydefect, finite-size charge corrections, 13 runs: 2 to 3 s each on 4 vCPUs, summing to 37 s.", "Its runs, timed or not, include those on the perfect crystal, and the semilocal search for the defect's structures."]}}